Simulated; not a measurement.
{"formula": "HgCdSe2", "space_group": "R3m", "property": "effective masses", "method": {"name": "HSE06 with spin–orbit coupling and without phonons, as the bare bands' conductivity masses, averaged over each edge's carriers at 300 K", "program": "dft"}, "caution": "Some of these results are doubtful; see the notes after them.", "values": {"electron_mass_mₑ": 0.053, "electron_mass_in_the_lightest_direction_mₑ": 0.051, "electron_mass_in_the_heaviest_direction_mₑ": 0.058, "electron_density_of_states_mass_mₑ": 0.047, "effective_density_of_conduction_states_at_300_K_per_cm3": 2.6e+17, "hole_mass_mₑ": 0.66, "hole_mass_in_the_lightest_direction_mₑ": 0.58, "hole_mass_in_the_heaviest_direction_mₑ": 0.88, "hole_density_of_states_mass_mₑ": 0.77, "effective_density_of_valence_states_at_300_K_per_cm3": 1.7e+19}, "structure": {"cell": {"a": 4.334, "c": 21.164}, "sites": [["Hg", "3a", 0, 0, 0], ["Cd", "3a", 0, 0, 0.4992], ["Se", "3a", 0, 0, 0.1258], ["Se", "3a", 0, 0, 0.6243]], "relaxed_in": "r²SCAN+rVV10", "starting_structure": "a calculated one from the Alexandria database"}, "ground_state": {"method": "r²SCAN+rVV10", "program": "dft", "energy_above_hull_meV_per_atom": 16, "magnetic_order": "none"}, "notes_on_the_results": {"notes": ["Electrons at 300 K, from the DFT code's levels in HSE06, with spin–orbit coupling. The sums are on a k-mesh of 561,816 points, which is filled where there are carriers. HSE06's levels were found at 82 distinct points, and give a gap of 0.42 eV. The electrons lie in one valley at Γ.", "Over all their valleys, the conductivity mass is 0.051 mₑ in the ab plane and 0.058 along c, with a harmonic mean of 0.053. The density-of-states mass is 0.047 mₑ, and so the complexity factor is 0.8, which is that mass over the conductivity mass's harmonic mean in all three directions, both unrounded, to the power 3/2. Among the calculated states within 0.1 eV of the edge, the next band lies at least 2.03 eV higher at the same wavevector.", "By our limits, HSE06 was made self-consistent on a thinned k-mesh here. In our tests such a mesh left light masses up to 7% off where the direct gap was under 0.8 eV.", "The least direct gap is only 0.42 eV. Light masses often go nearly as that gap, and then share HSE06's error in it. Their mean at 300 K can be well above the mass at the edge itself.", "Holes at 300 K, from the DFT code's levels in HSE06, with spin–orbit coupling. The sums are on a k-mesh of 87,480 points, which is filled where there are carriers. HSE06's levels were found at 511 distinct points, and give a gap of 0.42 eV. The holes lie in one valley at Γ.", "Over all their valleys, the conductivity mass is 0.58 mₑ in the ab plane and 0.88 along c, with a harmonic mean of 0.66. The density-of-states mass is 0.77 mₑ, and so the complexity factor is 1.3, which is that mass over the conductivity mass's harmonic mean in all three directions, both unrounded, to the power 3/2. Among the calculated states within 0.1 eV of the edge, the next band lies at least 0.02 eV lower at the same wavevector.", "The remaining notes are on the crystal's structure and ground state.", "The ground state's bands, in r²SCAN+rVV10, touch or overlap only slightly, and that functional can close a real gap."], "on_the_method": {"known_error": "We have no test on so narrow a gap, and in our tests on 15 crystals without moments and with gaps over 1 eV, HSE06's electron masses were typically 10% from the measured ones, while holes' are less sure."}}, "run_times": {"this_property": ["HSE06 single point (4 atoms, 196 k-points): 11 s on 16 vCPUs (AMD EPYC).", "HSE06 single point with band energies (4 atoms, 196 k-points, bands at 3 k-points): 28 s on 16 vCPUs (AMD EPYC).", "r²SCAN single point with band energies, 2 runs (4 atoms, 64 k-points, bands at 55 k-points): 9 to 10 s each on 4 vCPUs (AMD EPYC).", "r²SCAN+SOC single point with band energies, 2 runs (4 atoms, 64 k-points, bands at 55 k-points): 37 to 45 s each on 4 vCPUs (AMD EPYC).", "HSE06+SOC single point with band energies, 40 runs (4 atoms, 64 k-points): from 67 s (bands at 3 k-points) to 3.0 min (bands at 24 k-points) on 16 vCPUs, summing to 77 min.", "Together these used 21 vCPU-hours."]}}